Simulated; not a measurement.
{"formula": "Cs(NH3)NH2", "space_group": "Pnma", "property": "point defect", "of": {"defect": "interstitial Cu"}, "method": {"name": "HSE06 supercell at one k-point, with the atoms held where r²SCAN left them after a search in PBEsol, and corrected for its size", "program": "VASP 6.6.1, with our DFT code for the band gap and the permittivities, and pydefect 0.10.1 for the correction", "known_error": "Twelve levels of V to Ni in five semiconductors, none an oxide or halide, lay 0.2 eV too near the valence band on average and up to 0.75."}, "notes": ["Charges from +3 to −1 were calculated, in a supercell of 128 atoms whose images lie 12.2 Å apart. There, at one mean-value k-point, away from Γ, VASP relaxed 16 defect structures with PBEsol, and then, with r²SCAN, the best at each charge that the defect held. A relaxation stops, often at its first step in the second functional, once it is predicted to gain under 4 meV more in the first or 8 meV in the second, and that gain is counted. One that runs out of steps may have up to 50 meV left. The size correction (after Kumagai and Oba) uses a static permittivity of 5.5 to 9.7 by axis.", "VASP then ran HSE06 on four of the defect's structures and on the perfect cell, with the atoms held. Those are the states that were stable in r²SCAN or might become so, with any other spin that lay lowest in PBEsol but that neither of the two could hold, and the hybrid hasn't tested any other charge. The valence-band top is the perfect cell's highest level, moved by r²SCAN's step from its k-point to the true top, and the gap of 3.9 eV is HSE06's by our DFT code.", "Only its likeliest places were calculated, so a lower one may have been missed. Only the nearest neighbours are listed, so longer bonds may be left out.", "The remaining notes are on the crystal's structure and ground state.", "The gap in r²SCAN is typically 20 to 30% too narrow, by our tests."], "caution": "Some of these results are doubtful; see the notes after them.", "values": {"host_band_gap_eV": 3.93, "stable_charges": [1, -1], "transition_levels": [{"charges": "+1/-1", "above_valence_band_eV": 3.66, "below_conduction_band_eV": 0.27}]}, "structure": {"cell": {"a": 7.167, "b": 5.336, "c": 9.915}, "sites": [["Cs", "4c", 0.2205, 0.25, 0.071], ["N", "4c", 0.1426, 0.25, 0.376], ["N", "4c", 0.4945, 0.25, 0.7398], ["H", "4c", 0.1252, 0.25, 0.4784], ["H", "4c", 0.1362, 0.25, 0.756], ["H", "4c", 0.2849, 0.25, 0.3667], ["H", "8d", 0.0488, 0.5933, 0.2928]], "relaxed_in": "r²SCAN", "starting_structure": "a calculated one from the Materials Project"}, "ground_state": {"method": "r²SCAN", "program": "our DFT code", "energy_above_hull_meV_per_atom": 0, "magnetic_order": "none"}, "notes_on_the_results": {"notes": ["As the Fermi level rises through the gap, the defect's charge goes from +1 to −1. (+1/−1) lies 3.66 eV above the valence-band top and 0.27 eV below the conduction-band bottom. It takes more than one electron at once (negative U), and there the charge 0 lies 0.15 eV higher by a hydrogen-like estimate.", "At a charge of +1, it has 2 N at 1.87 Å, and 4 H atoms have moved 1.1 to 1.4 Å off their sites. At a charge of −1, it has 1 N at 2.02 Å and 2 H at 2.23 to 2.43 Å, and one N atom has moved 1.6 Å away from it.", "Where Cu has a partly filled d or f shell, its levels are less sure, since its structures and spins come from semilocal functionals, and a hybrid too can misplace such a shell. At a charge of −1, besides the usual starting structures, two of the structures began with this Cu in the void that it takes at a charge of +1, and one in another void that was used for the positive charges. In r²SCAN the best structure at −1 came from such a starting structure. Each new best structure was then relaxed at the charges beside its own too, and gave nothing clearly lower there. At −1, r²SCAN relaxed more than one structure, and the first was kept unless another lay over 0.05 eV lower, both with and without the size correction. At −1 the hybrid was also run on a structure that r²SCAN puts close to its best, and took the lower by its own energies, which needn't be r²SCAN's choice.", "HSE06 often makes so wide a gap too narrow, by a few tenths of an eV or, in the widest, by over 2 eV, so levels may lie further from one edge or both than is given, and one just inside the true gap may be missed.", "The remaining notes are on the crystal's structure and ground state.", "Learned potentials relaxed some other structures of this formula and put them higher, and DFT didn't calculate them, so one may still be lower."]}, "run_times": {"this_property": ["Our DFT code, r²SCAN single point (32 atoms, 36 k-points): 10 s on 4 vCPUs (Intel Xeon).", "Our DFT code, HSE06 single point with band energies (32 atoms, 18 k-points, bands at 2 k-points): 38 s on 16 vCPUs (AMD EPYC).", "Our DFT code, r²SCAN single point with band energies (32 atoms, 64 k-points, bands at 4 k-points): 4 s on 16 vCPUs (AMD EPYC).", "Our DFT code, r²SCAN DFPT Γ-point phonons, permittivity and Born charges with their ground state (32 atoms, 36 k-points, further k-points of its own for the field's response): 45 s on 16 vCPUs (AMD EPYC).", "pydefect, finite-size charge corrections, 18 runs: 2 to 6 s each on 4 vCPUs, summing to 48 s.", "Its runs, timed or not, include those on the perfect crystal, and the semilocal search for the defect's structures."]}}